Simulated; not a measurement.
{"formula": "LiV2F6", "space_group": "P4_2/mnm", "property": "electric field gradients and quadrupole couplings", "method": {"name": "r²SCAN+U (U = 1 eV on V)", "program": "dft", "known_error": "In our tests on 74 crystals, none a known magnet or with a U, 83 quadrupole couplings lay typically 10% from the measured ones, but small ones can be far off, and in four salts with nearly degenerate d orbitals Fe's Mössbauer splittings were mostly 1.6 to 3 times too large."}, "notes": ["The gradients are for atoms at rest. Vzz is the tensor's principal value of largest size. A coupling is the size of eQVzz/h, for the isotope's tabulated quadrupole moment Q (Stone, IAEA, INDC(NDS)-0833, 2021). A site's number counts its element's sites in the structure's order.", "The gradients are those of the magnetic state, whose order, uneven filling of the orbitals or slight distortion can give a site a gradient or an asymmetry that the structure's symmetry forbids. Where it makes a site's atoms differ, the largest is given. An NQR line leaves out the hyperfine field of that order, which would split it.", "The remaining notes are on the crystal's structure and ground state.", "r²SCAN+U can choose the wrong magnetic order, or give one to a crystal that really has none."], "caution": "Some of these results are doubtful; see the notes after them.", "structure": {"cell": {"a": 4.669, "c": 9.267}, "sites": [["Li", "2a", 0, 0, 0], ["V", "4e", 0, 0, 0.3327], ["F", "4f", 0.3045, 0.3045, 0], ["F", "8j", 0.3011, 0.3011, 0.3316]], "relaxed_in": "r²SCAN+U (U = 1 eV on V)", "starting_structure": "a calculated one from the Materials Project"}, "values": {"sites": {"Li": {"Vzz_1e21_V_per_m2": -0.05, "asymmetry": 0.31, "isotope": "7Li", "quadrupole_coupling_size_MHz": 0.051, "highest_NQR_line_MHz": 0.026}, "V": {"Vzz_1e21_V_per_m2": -4.65, "asymmetry": 0.39, "Vzz_axis": "along c", "isotope": "51V", "quadrupole_coupling_size_MHz": 5.85, "highest_NQR_line_MHz": 1.23}, "F1": {"Vzz_1e21_V_per_m2": -5.74, "asymmetry": 0.47}, "F2": {"Vzz_1e21_V_per_m2": 6.31, "asymmetry": 0.49}}}, "ground_state": {"method": "r²SCAN+U", "program": "dft", "energy_above_hull_meV_per_atom": 0, "magnetic_order": "ferromagnetic"}, "notes_on_the_results": {"notes": ["By Löwdin's projections, V's d orbitals hold 3.26 electrons, and dxy + dx²−y² − (dxz + dyz)/2 − dz² is −0.22, with z along the axis of Vzz. These counts move charge from anions to cations, so they compare only between sites with like neighbours, and to about 0.03 electron. A positive imbalance makes Vzz more positive, but uneven p orbitals, which aren't counted, often outweigh it.", "At Li, F1 and F2, a coarser mesh of k-points may change the gradient by up to a quarter, or by 0.04 × 10²¹ V/m² where it is small.", "The remaining notes are on the crystal's structure and ground state.", "The electrons with a U may settle in several states, and this is the lowest that a search found in this cell.", "The crystal comes out as a metal with its U, which suits insulators: a U favours moments, and an order of charges or orbitals that would open a gap can be missed."]}, "run_times": {"this_property": ["r²SCAN+U single point with electric field gradients, 2 runs (18 atoms, spin-polarised): 21 s (432 k-points) and 39 s (968 k-points) on 16 vCPUs (AMD EPYC).", "r²SCAN+U single point (18 atoms, 512 k-points, spin-polarised): 25 s on 16 vCPUs (AMD EPYC).", "Together these used 23 vCPU-minutes."]}}